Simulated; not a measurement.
{"formula": "Cs2SrPa2O7", "space_group": "I4/mmm", "property": "orbital make-up of the electronic states", "method": {"name": "r²SCAN, with Löwdin's projections of the states", "program": "our DFT code", "known_error": "In our tests on 61 crystals, our DFT code and VASP agreed within 0.05 eV on a centre and 1 point on a share nine times in ten, but another choice of orbitals often changes a share by 10 to 60% of itself, and typically moves a centre by 0.1 eV, or by 0.3 for an early metal's d and 0.7 for a metal's p."}, "notes": ["Our DFT code projects the states on free atoms' orbitals, made orthogonal by Löwdin's method, and our own script averages over energy, so counts and shares are approximate.", "A shell's centre is the mean energy of the middle 80% of its filled states, over all its element's atoms, and its marks are the means around their 10% and 90% points. Its count includes its share of the bonds, so a formally empty shell has one too.", "What a shell has below the lowest energy that is counted, as in the 2s bands of N, O and F, is left out, so its count can be short.", "Energies are from the valence-band top, and states are counted down to −12 eV, or −17 for Cs 5p. A shell may have gaps between its marks, so its centre is a mean and needn't be a level. Weight in a distant band can pull a mark far out, and the centre too.", "In reality the 5f states of Pa are much changed by spin–orbit coupling and by correlation, which are left out, so their figures are only a rough guide.", "The shares of the highest filled and the lowest empty state are means over any states that are degenerate with them. Those within 0.3 eV can differ, since a flatter band nearby can outweigh that state.", "The rest of the states lies in shells that aren't named, such as most elements' outer s, or in no orbital, as between the atoms. Most metals' empty p shells aren't projected on, so their neighbours' counts and shares take in part of that weight.", "The empty d shell of Sr is projected on for the shares, and not for the counts.", "The empty d shell of Cs isn't projected on, so the other atoms' shares take in part of that weight.", "The d shells of Sr and Pa are wide enough to take in part of the neighbours' states, so their weight in the filled states can be too high.", "These states are calculated without spin–orbit coupling, which would split Cs 5p.", "The remaining notes are on the crystal's structure and ground state.", "Few compounds of Pa have been made, so a missing competing phase is likelier than usual.", "Where empty 5f levels set the gap, that in r²SCAN can be far narrower than a hybrid functional's, and we haven't tested it against measurement.", "With spin–orbit coupling a gap in r²SCAN is usually too narrow, so it needn't be nearer the real one than the gap without."], "structure": {"cell": {"a": 4.405, "c": 23.839}, "sites": [["Cs", "4e", 0, 0, 0.194], ["Sr", "2a", 0, 0, 0], ["Pa", "4e", 0, 0, 0.4091], ["O", "2b", 0, 0, 0.5], ["O", "4e", 0, 0, 0.324], ["O", "8g", 0, 0.5, 0.0782]], "relaxed_in": "r²SCAN", "starting_structure": "a calculated one from the Alexandria database"}, "values": {"filled_shells": {"Cs 5p": {"electrons_per_atom": 5.9, "centre_eV": -7.47, "lower_mark_eV": -7.9, "upper_mark_eV": -6.9}, "Pa 6d": {"electrons_per_atom": 1.7, "centre_eV": -3.01, "lower_mark_eV": -4.5, "upper_mark_eV": -1.8}, "Pa 5f": {"electrons_per_atom": 1.5, "centre_eV": -1.69, "lower_mark_eV": -2.9, "upper_mark_eV": -0.4}, "O 2p": {"electrons_per_atom": 4.8, "centre_eV": -1.9, "lower_mark_eV": -3.5, "upper_mark_eV": -0.6}}, "shares_within_0.3_eV_of_the_valence_band_top_percent": {"O 2p": 73, "Pa 5f": 14, "Sr 4d": 1, "Pa 6d": 1, "the rest": 11}, "shares_within_0.3_eV_of_the_conduction_band_bottom_percent": {"Pa 5f": 97, "Sr 4d": 1, "Pa 6d": 1, "the rest": 1}, "shares_of_the_highest_filled_state_percent": {"O 2p": 77, "Pa 5f": 11, "the rest": 12}, "shares_of_the_lowest_empty_state_percent": {"Pa 5f": 93, "Sr 4d": 5, "Pa 6d": 2}}, "ground_state": {"method": "r²SCAN", "program": "our DFT code", "energy_above_hull_meV_per_atom": 0, "magnetic_order": "none"}, "notes_on_the_results": {"notes": ["The highest energy at which Cs 5p holds most of the states is −7.12 eV, and the next band begins 3.05 eV above that."]}, "run_times": {"this_property": ["Our DFT code, r²SCAN single point with density of states, 2 runs (12 atoms, 6×6×6 k-mesh, 13×13×13 k-mesh for the density of states): 31 to 41 s each on 16 vCPUs (Intel Xeon).", "Of these, the runs added for the analysis of the shells (methods run: r²SCAN) used 11 vCPU-minutes.", "Of these, the runs added for the analysis of the band edges (methods run: r²SCAN) used 8.3 vCPU-minutes.", "A calculation may also rest on runs that weren't added for it."]}}